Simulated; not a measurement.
{"material": "Cr₃Si on ZnO(10-10)", "family": "contacts to zinc oxide and gallium oxide", "design": {"semiconductor": "ZnO", "face": "(10-10)", "contact": "Cr3Si"}, "name": "Cr₃Si on ZnO(10-10)", "semiconductor": "ZnO", "semiconductor_face": "(10-10)", "contact": "Cr3Si", "contact_structure": "A15", "contact_space_group": "Pm-3n", "spin": "none, so any magnetic order is left out", "terminating_element": null, "segregated_element": null, "method": "Periodic cells of alternating semiconductor and contact, each with two interfaces and its own orientation of the contact, which takes the strain. The learned potential PET-MAD chose each cell's endings and arrangement. Our DFT code then relaxed all but the semiconductor's middle in r²SCAN (PAW, 480 eV). A barrier joins r²SCAN's Fermi level to the bulk's HSE06 band edges through the electrostatic potential in that middle, with spin–orbit coupling in the valence edge. It and the interface energy are means of the cell's two interfaces. The interface energy is against the bulk semiconductor and the strained contact, whose strain energy is the learned potential's, at the chemical potentials given, which are in the middle of any range that is left free, and against the pure element for any added atoms. That with no reservoir has each cell at the potentials that favour it least, of those that the two crystals allow. A relaxation has settled once its forces are under 0.12 eV/Å and the next step promises under 0.03 eV, or once they are under 0.35 eV/Å and two steps have gained under 0.03 eV.", "check_against_measurements": {"summary": "This method failed its comparison with measurements on such contacts. Against published electron barriers of 28 contacts on ZnO and β-Ga₂O₃, it was 0.57 eV off (root mean square), and 0.28 eV too low on average. The difference between two contacts was 0.75 eV off, which is worse than the 0.25 eV of predicting none, as it makes barriers vary with the metal far more than measured ones do. Compounds and interface energies are unchecked. That comparison came before the search was made to favour stoichiometric faces, and a rerun of most of its cases was still worse than predicting none. The calculated gaps of ZnO and β-Ga₂O₃ are only 2.50 and 4.19 eV, against a measured 3.35 (as quoted in Allen's thesis, University of Canterbury, 2008) and 4.88 (as quoted by Mock et al., Physical Review B 96, 245205, 2017), so hole barriers are probably too low. So these values are this method's, and aren't known to be a real contact's.", "properties": {}}, "notes": ["with one cell, the barrier is that of the arrangement found, and another search could give a different one", "every interface is clean and at 0 K; the search lets the outer 3 to 4 Å of each crystal mix, which for a reactive metal can take up most or all of the contact, as that may be only 11 Å thick", "the search is short and can miss the lowest arrangement, and the barriers have no image lowering or band bending", "the k-mesh is shifted to leave out the zone's centre, so states at a band's very edge aren't sampled; a negative barrier means that the Fermi level lies in the band, and its size is rough", "VASP supplied the band edges' small steps from the k-mesh to the true extrema, and the spin–orbit shift", "in choosing the cells, any more or less O than a stoichiometric face has was priced at whichever end of the semiconductor's range of chemical potentials favours it least"], "caution": "Some of these results are doubtful; see the notes after them.", "electron_barrier_eV": -0.03, "hole_barrier_eV": 2.53, "hse06_band_gap_eV": 2.5, "interface_energy_J_per_m2": 1.63, "interface_energy_with_no_reservoir_J_per_m2": 2.18, "values_are": "means over the cells", "cells_without_a_result": 0, "barrier_standard_error_eV": 0.27, "barrier_standard_error_is": "from the 0.27 eV by which such a contact's cells usually scatter", "chemical_potentials_against_the_elements_eV": {"Zn": -1.64, "O": -1.64, "Cr": -0.23, "Si": -0.7}, "cells": [{"contact_face": "(111)", "contact_strains_percent": [2.2, -4.8], "area_angstrom2": 33.8, "formula": "Cr30O33Si11Zn32", "electron_barrier_eV": -0.03, "hole_barrier_eV": 2.53, "interface_energy_J_per_m2": 1.63, "rough_electron_barriers_at_the_semiconductors_upper_and_lower_faces_from_the_field_in_its_middle_eV": [0.1, -0.16], "k_mesh": [6, 6, 1], "largest_force_eV_per_angstrom": 0.055, "relaxation_settled": true, "thickest_mixed_layer_angstrom": 0.0, "contact_atoms": 41, "contact_atoms_over_3.6_angstrom_from_the_semiconductors": 23, "structure_from_the_learned_potential": {"lattice_angstrom": [[3.239, 5.226, 0.0], [-3.239, 5.226, 0.0], [-0.53, 1.25, 36.569]], "species": ["Cr", "Cr", "Cr", "Si", "Cr", "Cr", "Cr", "Si", "Cr", "Cr", "Cr", "Si", "O", "O", "O", "Zn", "Zn", "Zn", "O", "Zn", "O", "O", "O", "Zn", "Zn", "Zn", "O", "Zn", "O", "Zn", "O", "Zn", "O", "Zn", "O", "Zn", "O", "Zn", "O", "Zn", "O", "Zn", "O", "Zn", "O", "Zn", "O", "Zn", "O", "Zn", "O", "Zn", "O", "Zn", "O", "Zn", "O", "Zn", "Zn", "O", "O", "O", "Zn", "Zn", "O", "Zn", "Zn", "O", "O", "Zn", "O", "O", "Zn", "Zn", "O", "Zn", "O", "Si", "Cr", "Cr", "Cr", "Si", "Cr", "Cr", "Cr", "Si", "Cr", "Cr", "Cr", "Si", "Cr", "Cr", "Cr", "Si", "Cr", "Cr", "Cr", "Si", "Cr", "Cr", "Cr", "Si", "Cr", "Cr", "Cr", "Si"], "cartesian_positions_angstrom": [[-0.846, 2.983, -13.818], [-0.005, 9.519, -13.801], [-0.026, 6.928, -13.794], [-2.444, 6.486, -13.189], [1.541, 3.432, -12.485], [1.69, 5.957, -12.456], [-0.804, 4.839, -12.424], [0.793, 8.217, -11.88], [-0.057, 2.567, -11.28], [-0.929, 6.506, -11.153], [0.043, 10.463, -11.138], [0.913, 4.766, -10.429], [0.797, 1.36, -9.969], [2.351, 4.641, -9.477], [0.077, 5.899, -9.439], [0.523, 8.037, -9.371], [-0.213, 2.895, -8.983], [-0.103, 10.334, -7.579], [0.08, 8.337, -7.484], [-0.044, 5.37, -7.469], [0.042, 3.375, -7.225], [-1.74, 5.832, -6.637], [1.625, 5.85, -6.569], [-1.563, 7.805, -6.512], [1.651, 7.813, -6.422], [1.62, 5.218, -4.656], [1.633, 3.238, -4.677], [-1.629, 5.259, -4.684], [-1.621, 3.283, -4.63], [0.0, 2.62, -3.74], [0.0, 0.64, -3.74], [0.0, 7.846, -3.74], [0.0, 5.866, -3.74], [0.0, 0.008, -1.87], [0.0, 8.479, -1.87], [0.0, 5.233, -1.87], [0.0, 3.253, -1.87], [1.619, 2.62, -0.935], [-1.619, 5.866, -0.935], [-1.619, 2.62, -0.935], [1.619, 5.866, -0.935], [-1.619, 5.233, 0.935], [-1.619, 3.253, 0.935], [1.619, 5.233, 0.935], [1.619, 3.253, 0.935], [0.0, 7.846, 1.87], [0.0, 5.866, 1.87], [0.0, 2.62, 1.87], [0.0, 0.64, 1.87], [0.0, 5.233, 3.74], [0.0, 3.253, 3.74], [0.0, 0.008, 3.74], [0.0, 8.479, 3.74], [-1.621, 2.623, 4.665], [1.623, 5.87, 4.673], [1.618, 2.614, 4.647], [-1.619, 5.86, 4.676], [-1.609, 5.197, 6.511], [1.647, 5.226, 6.515], [1.596, 3.247, 6.528], [-1.638, 3.218, 6.577], [0.012, 5.852, 7.435], [0.005, 2.58, 7.45], [-0.053, 7.829, 7.457], [0.031, 0.6, 7.489], [0.081, 5.189, 9.244], [-3.163, 5.16, 9.328], [0.002, 3.218, 9.356], [-0.19, 8.421, 9.373], [1.538, 7.878, 10.082], [1.696, 5.932, 10.135], [-1.51, 5.725, 10.304], [1.483, 2.466, 10.42], [1.633, 5.364, 11.927], [1.098, 8.339, 11.964], [-0.92, 5.037, 12.071], [0.466, 2.354, 12.361], [0.164, 9.301, 13.046], [-1.18, 2.436, 13.564], [0.996, 3.751, 13.614], [-2.203, 6.416, 13.771], [0.271, 5.987, 14.302], [-1.372, 4.162, 14.884], [2.745, 5.573, 14.95], [-0.612, 8.163, 14.962], [0.263, 2.51, 15.661], [1.084, 7.27, 16.257], [-1.331, 5.982, 16.275], [1.052, 4.686, 16.278], [0.268, 9.46, 16.886], [-0.555, 3.809, 17.563], [-1.353, 7.715, 17.562], [-0.554, 1.186, 17.571], [0.269, 5.987, 18.224], [-2.159, 5.535, 18.863], [1.892, 4.246, 18.865], [1.076, 8.167, 18.87], [0.265, 2.5, 19.518], [-0.548, 7.28, 20.168], [1.877, 5.975, 20.171], [-0.552, 4.688, 20.173], [0.261, 9.465, 20.814], [1.09, 3.809, 21.471], [-1.357, 2.51, 21.479], [-2.157, 6.417, 21.476], [0.256, 5.99, 22.139]]}, "structure_relaxed_in_r2scan": {"lattice_angstrom": [[3.239, 5.226, 0.0], [-3.239, 5.226, 0.0], [-0.539, 1.292, 36.602]], "species": ["Cr", "Cr", "Cr", "Si", "Cr", "Cr", "Cr", "Si", "Cr", "Cr", "Cr", "Si", "O", "O", "O", "Zn", "Zn", "Zn", "O", "Zn", "O", "O", "O", "Zn", "Zn", "Zn", "O", "Zn", "O", "Zn", "O", "Zn", "O", "Zn", "O", "Zn", "O", "Zn", "O", "Zn", "O", "Zn", "O", "Zn", "O", "Zn", "O", "Zn", "O", "Zn", "O", "Zn", "O", "Zn", "O", "Zn", "O", "Zn", "Zn", "O", "O", "O", "Zn", "Zn", "O", "Zn", "Zn", "O", "O", "Zn", "O", "O", "Zn", "Zn", "O", "Zn", "O", "Si", "Cr", "Cr", "Cr", "Si", "Cr", "Cr", "Cr", "Si", "Cr", "Cr", "Cr", "Si", "Cr", "Cr", "Cr", "Si", "Cr", "Cr", "Cr", "Si", "Cr", "Cr", "Cr", "Si", "Cr", "Cr", "Cr", "Si"], "cartesian_positions_angstrom": [[-0.84, 3.003, -13.804], [0.006, 9.512, -13.8], [-0.019, 6.914, -13.8], [-2.445, 6.483, -13.184], [1.52, 3.439, -12.512], [1.695, 5.951, -12.471], [-0.803, 4.844, -12.43], [0.794, 8.21, -11.887], [-0.031, 2.578, -11.241], [-0.94, 6.538, -11.116], [0.097, 10.457, -11.109], [0.922, 4.79, -10.408], [0.81, 1.358, -9.937], [2.373, 4.694, -9.469], [0.079, 5.93, -9.428], [0.577, 8.036, -9.382], [-0.215, 2.944, -8.954], [-0.114, 10.368, -7.614], [0.071, 8.373, -7.464], [-0.05, 5.419, -7.479], [0.054, 3.436, -7.176], [-1.755, 5.862, -6.631], [1.628, 5.887, -6.557], [-1.558, 7.833, -6.512], [1.653, 7.854, -6.434], [1.622, 5.224, -4.682], [1.634, 3.248, -4.651], [-1.631, 5.264, -4.71], [-1.622, 3.292, -4.61], [0.0, 2.62, -3.74], [0.0, 0.64, -3.74], [0.0, 7.846, -3.74], [0.0, 5.866, -3.74], [0.0, 0.008, -1.87], [0.0, 8.479, -1.87], [0.0, 5.233, -1.87], [0.0, 3.253, -1.87], [1.619, 2.62, -0.935], [-1.619, 5.866, -0.935], [-1.619, 2.62, -0.935], [1.619, 5.866, -0.935], [-1.619, 5.233, 0.935], [-1.619, 3.253, 0.935], [1.619, 5.233, 0.935], [1.619, 3.253, 0.935], [0.0, 7.846, 1.87], [0.0, 5.866, 1.87], [0.0, 2.62, 1.87], [0.0, 0.64, 1.87], [0.0, 5.233, 3.74], [0.0, 3.253, 3.74], [0.0, 0.008, 3.74], [0.0, 8.479, 3.74], [-1.621, 2.625, 4.683], [1.624, 5.873, 4.66], [1.619, 2.616, 4.663], [-1.618, 5.863, 4.66], [-1.599, 5.206, 6.513], [1.652, 5.24, 6.523], [1.597, 3.261, 6.523], [-1.638, 3.229, 6.575], [0.016, 5.874, 7.414], [0.009, 2.596, 7.477], [-0.056, 7.848, 7.49], [0.041, 0.62, 7.46], [0.086, 5.23, 9.253], [-3.138, 5.191, 9.329], [-0.005, 3.259, 9.346], [-0.196, 8.457, 9.376], [1.533, 7.914, 10.108], [1.714, 5.976, 10.088], [-1.5, 5.778, 10.282], [1.453, 2.508, 10.466], [1.652, 5.314, 11.873], [1.129, 8.36, 11.979], [-0.875, 5.061, 12.08], [0.429, 2.338, 12.335], [0.172, 9.306, 13.052], [-1.16, 2.404, 13.539], [0.966, 3.766, 13.591], [-2.194, 6.457, 13.764], [0.255, 5.98, 14.333], [-1.384, 4.164, 14.921], [2.731, 5.562, 14.966], [-0.618, 8.162, 14.972], [0.253, 2.501, 15.662], [1.059, 7.27, 16.285], [-1.348, 5.951, 16.296], [1.038, 4.684, 16.286], [0.25, 9.453, 16.905], [-0.561, 3.805, 17.584], [-1.36, 7.717, 17.579], [-0.565, 1.184, 17.571], [0.256, 5.984, 18.25], [-2.166, 5.551, 18.879], [1.875, 4.255, 18.878], [1.067, 8.161, 18.883], [0.256, 2.519, 19.543], [-0.563, 7.31, 20.195], [1.883, 5.998, 20.202], [-0.569, 4.703, 20.202], [0.259, 9.484, 20.837], [1.088, 3.855, 21.508], [-1.367, 2.534, 21.513], [-2.173, 6.445, 21.503], [0.248, 6.036, 22.16]]}}], "notes_on_the_results": {"notes": ["at electron barriers under 0.37 eV the Fermi level is inside r²SCAN's own conduction band, whose electrons may hold the barrier up", "the search could add or remove atoms at the chemical potentials given, as if from a reservoir, and the interface energy includes what that gained; had the two crystals been their only source, with pure elements left over, the same cells would give 2.18 J/m², or less if those elements reacted in turn"]}, "run_times": ["structure search with the learned potential PET-MAD (106 atoms): 645 s on 16 vCPUs (AMD EPYC).", "r²SCAN relaxation in our DFT code (106 atoms): 79 s on 16 vCPUs (AMD EPYC).", "r²SCAN single point in our DFT code (106 atoms): 367 s on 16 vCPUs (AMD EPYC)."]}